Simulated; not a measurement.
{"formula": "TiO2", "space_group": "Pbca", "property": "point defect", "of": {"defect": "Al on Ti's site"}, "method": {"name": "HSE06 supercell at one k-point, with the atoms held where r²SCAN left them after a search in PBEsol, and corrected for its size", "program": "VASP 6.6.1, with our DFT code for the band gap and the permittivities, and pydefect 0.10.1 for the correction", "known_error": "Only two deep acceptors' levels were checked, which were 0.06 and 0.13 eV deeper than measured."}, "notes": ["Charges from +3 to −1 were calculated, in a supercell of 96 atoms whose images lie 10.7 Å apart. There, at one mean-value k-point, away from Γ, VASP relaxed twelve defect structures with PBEsol, and then, with r²SCAN, the best at each charge that the defect held. A relaxation stops, often at its first step in the second functional, once it is predicted to gain under 4 meV more in the first or 8 meV in the second, and that gain is counted. One that runs out of steps may have up to 50 meV left. The size correction (after Kumagai and Oba) uses a static permittivity of 51 to 78 by axis.", "Only the nearest neighbours are listed, so longer bonds may be left out.", "In such a compound of Ti, HSE06's gap may be too wide as well as too narrow, and the levels' depths err with it.", "The remaining notes are on the crystal's structure and ground state.", "The gap in r²SCAN is typically 20 to 30% too narrow, by our tests."], "caution": "Some of these results are doubtful; see the notes after them.", "structure": {"cell": {"a": 5.135, "b": 9.189, "c": 5.454}, "sites": [["Ti", "8c", 0.1382, 0.129, 0.0944], ["O", "8c", 0.0353, 0.7302, 0.11], ["O", "8c", 0.1829, 0.5103, 0.3511]], "relaxed_in": "r²SCAN", "starting_structure": "a measured one from the Crystallography Open Database"}, "values": {"host_band_gap_eV": 3.87, "stable_charges": null, "transition_levels": [{"charges": "+2/-1", "above_valence_band_eV": null, "below_conduction_band_eV": null}]}, "ground_state": {"method": "r²SCAN", "program": "our DFT code", "energy_above_hull_meV_per_atom": 0, "magnetic_order": "none"}, "notes_on_the_results": {"notes": ["VASP then ran HSE06 on five of the defect's structures and on the perfect cell, with the atoms held. Those are the states that were stable in r²SCAN or might become so, and the hybrid hasn't tested any other charge. The valence-band top is the perfect cell's highest level, moved by r²SCAN's step from its k-point to the true top, and the gap of 3.9 eV is HSE06's by our DFT code.", "The study in r²SCAN has these doubts. The closed shell at a charge of +1 came out unstable beside a stable open one, from whose structure it wasn't started. So a lower form or spin of it may have been missed, and its energy and levels aren't settled. The hybrid ran only on its structures, so a level beside a charge of +1 isn't settled here either.", "As the Fermi level rises through the gap, the defect's charge seems to go from +2 to −1. (+2/−1) isn't settled, and came out 0.99 eV above the valence-band top and 2.88 eV below the conduction-band bottom. It takes more than one electron at once (negative U), and there the charge +1 lies 0.19 eV higher and 0 lies 0.27 eV higher.", "Counting from the valence-band top, the study from r²SCAN's energies, in the same gap, has (+2/−1) at 0.78 eV. Not all of that study's levels are settled.", "At a charge of −1, it has 6 O at 1.90 to 1.94 Å, where Ti had 6 O at 1.86 to 2.06 Å. At a charge of +2, with one unpaired electron and 86% of the atoms' spin on two O, it has 5 O at 1.74 to 1.96 Å, where Ti had 6 O at 1.86 to 2.06 Å (of which 1 O is now 2.57 Å away), and lies 0.5 Å off the site, and one O atom has moved 1.2 Å off its site.", "At a charge of +2, HSE06 leaves a force of 1.4 eV/Å, net of any in the perfect cell, on an atom, so that state might gain up to some tenths of an eV by relaxing.", "Another form of this crystal is 5 meV per atom lower, so this one may be unstable to a distortion that this supercell can't hold."]}, "run_times": {"this_property": ["Our DFT code, r²SCAN single point (24 atoms, 36 k-points): 10 s on 4 vCPUs (AMD EPYC).", "Our DFT code, HSE06 single point with band energies (24 atoms, 54 k-points, bands at 1 k-point): 77 s on 16 vCPUs (AMD EPYC).", "Our DFT code, r²SCAN single point with band energies (24 atoms, 72 k-points, bands at 4 k-points): 15 s on 4 vCPUs (AMD EPYC).", "Our DFT code, r²SCAN DFPT Γ-point phonons, permittivity and Born charges with their ground state (24 atoms, 72 k-points, further k-points of its own for the field's response): 79 s on 16 vCPUs (AMD EPYC).", "pydefect, finite-size charge corrections, 25 runs: 2 to 4 s each on 4 vCPUs, summing to 61 s.", "Its runs, timed or not, include those on the perfect crystal, and the semilocal search for the defect's structures."]}}